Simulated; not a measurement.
{"material": "HfO2 with Y on 3.12% of the cation sites, Gd on 3.12% of the cation sites and compensating vacancies on 1.56% of the O sites, stress-free", "series": ["HfO2 with 1 X on cation sites, 1 Gd on cation sites and 1 anion vacancy, in a cell of 32 formula units, stress-free: the element X changes", "Fluorite oxides with 1 Y on cation sites, 1 Gd on cation sites and 1 anion vacancy, in a cell of 32 formula units, stress-free: the host changes", "HfO2 with 1 Y on cation sites, 1 X on cation sites and 1 anion vacancy, in a cell of 32 formula units, stress-free: the element X changes", "HfO2 with n Y on cation sites, n Gd on cation sites and n anion vacancies, in a cell of 32 formula units, stress-free: the number n changes"], "method": "Plane-wave PAW DFT in our DFT code, with static nuclei, in a neutral periodic cell of 32 formula units, Hf30YGdO63. Structures were searched with the learned potential PET-MAD, which also proposed the steps, and relaxed on r²SCAN+rVV10's forces at the k-point (¼, ¼, ¼). Values in r²SCAN, PBEsol and LDA are each relaxed again in that functional, on its own lattice, and HSE06's are single points on the r²SCAN+rVV10 structures. Energies, gaps and charges are taken on four k-points that include Γ, after a search for lower electronic states, which also tries spin in the main method, and in the others if the gap is narrow. A gap is between the last filled and the first empty level there, a defect's included. The smooth cutoff is centred at 570 eV, or 510 eV in HSE06. The cell's edges are free and its angles held, but for the monoclinic phase's own. The polar phase's long axis is a, its polar and spacer layers alternate along b, and its polar axis is c. Space groups are those of the pure oxides. Each phase was tested for a plateau by relaxing its atoms further, towards 0.001 eV/Å, and then its cell if they moved, and any fall of over 0.5 meV per formula unit was kept. The cations are in one fixed quasi-random arrangement. The 4f shell of Gd is held in the core. Coordinations are Hoppe's effective ones, with their weighted bond lengths. PET-MAD tried each compensating vacancy or guest anion on each site in turn, separately in each stress-free phase. The search for the tetragonal phase leans against forms in which Hf and Zr lose their eighth bond, and of two searches for a sevenfold phase, one that keeps it whole is preferred to one that half collapses. Two cells' levels are lined up by the mean electrostatic potential at their O atoms. There is no vibrational, surface or interface energy.", "known_errors": ["The checks against measurements give mean differences, for r²SCAN+rVV10 unless another method is named. Our marks were set beforehand. A value's is in brackets, and changes between compositions or stresses have to be within 50% of their size, with 80% going the right way.", "The polar phase's lattice constants, against measured ones of HfO2 with Ce, Y or Zr and of ZrO2: 0.6% off on 16 values (mark 1%). This met our marks.", "The HSE06 gap, against a film of Hf0.5Zr0.5O2: 6% too high on 1 value (mark 10%). This met our marks.", "The tetragonal phase's energy over the monoclinic's at 0 K, against the heats of that change in hot HfO2 and ZrO2: 28% too high on 2 values (mark 30%); the change is 98% off. This missed our marks.", "Whether the dopants with which one lab found a high remanent polarisation (Y, La, Sr, Ba, Nd, Sm and Er) favour polar over monoclinic HfO2, at 6.25%, more than those with a low one (Al, Ga, In, Mg, Co and Ni): 42 of 42 pairs go the right way. This met our marks. The order within either group wasn't tested.", "Which way HfO2's phases move with more Y, Sr, Ba, Mg or Ce, against experiment: 5 of 6 go the right way. This met our marks. The wrong one is Mg's.", "Other dopants weren't checked, nor the effects of vacancies or strain.", "VASP's r²SCAN+rVV10 differs by 6% on 23 energies (of 36 meV per formula unit on average).", "In undoped crystals, on 33 energies (of 47 meV per formula unit on average), the differences from the RPA are 6% for r²SCAN+rVV10, 33% for r²SCAN, 13% for PBEsol, 35% for LDA and 50% for HSE06.", "A doped cell's stress-free phases are searched twice, the second time harder. So a lower form may remain.", "Another quasi-random arrangement of the dopants changed 84 energies between phases by 24% on average, and 28 meV per formula unit at most."], "doubts": ["Some of these results are doubtful; see the notes after them."], "energy_over_the_polar_phase_meV_per_formula_unit": {"monoclinic (P2₁/c)": {"r²SCAN+rVV10": -30.4, "r²SCAN": -47.2, "PBEsol": -47.0, "LDA": -35.4, "HSE06": -56.0, "methods_agree_on_the_sign": "yes"}, "antipolar orthorhombic (Pbca)": {"r²SCAN+rVV10": -14.3, "r²SCAN": -10.9, "PBEsol": -11.7, "LDA": -13.4, "HSE06": -8.6, "methods_agree_on_the_sign": "yes"}, "tetragonal (P4₂/nmc)": {"r²SCAN+rVV10": 41.5, "r²SCAN": 42.9, "PBEsol": 37.7, "LDA": 26.1, "HSE06": 39.2, "methods_agree_on_the_sign": "yes"}, "non-polar orthorhombic (Pbcn)": {"r²SCAN+rVV10": 87.9, "r²SCAN": 47.5, "PBEsol": 83.9, "HSE06": 28.7, "methods_agree_on_the_sign": "yes among these, but there is no value in LDA"}}, "lowest_of_these": {"r²SCAN+rVV10": "monoclinic", "r²SCAN": "monoclinic", "PBEsol": "monoclinic", "LDA": "monoclinic", "HSE06": "monoclinic"}, "r²SCAN+rVV10_over_the_polar_phase_in_two_other_quasi_random_arrangements_searched_once_meV_per_formula_unit": [{"monoclinic": -37.1, "antipolar": -21.9, "tetragonal": 28.5, "Pbcn": 73.8}, {"monoclinic": -32.8, "antipolar": -16.7, "tetragonal": 38.6, "Pbcn": 76.6}], "changes": {"from": "HfO2, stress-free", "the monoclinic (P2₁/c) phase's energy over the polar phase's, in meV per formula unit": {"r²SCAN+rVV10": 13.8, "r²SCAN": 14.5, "PBEsol": 13.8, "LDA": 14.2, "HSE06": 13.3, "methods_agree_on_the_sign": "yes"}, "the antipolar orthorhombic (Pbca) phase's energy over the polar phase's, in meV per formula unit": {"r²SCAN+rVV10": 5.5, "r²SCAN": 5.1, "PBEsol": 5.0, "LDA": 5.2, "HSE06": 4.8, "methods_agree_on_the_sign": "yes"}, "the tetragonal (P4₂/nmc) phase's energy over the polar phase's, in meV per formula unit": {"r²SCAN+rVV10": -39.8, "r²SCAN": -39.8, "PBEsol": -37.6, "LDA": -42.2, "HSE06": -38.0, "methods_agree_on_the_sign": "yes"}, "the non-polar orthorhombic (Pbcn) phase's energy over the polar phase's, in meV per formula unit": {"r²SCAN+rVV10": 22.0, "r²SCAN": 27.1, "PBEsol": 21.3, "HSE06": 32.8, "methods_agree_on_the_sign": "yes among these, but there is no value in LDA"}, "the polar phase's gap, in eV": {"r²SCAN+rVV10": -1.18, "r²SCAN": -1.1, "PBEsol": -0.99, "LDA": -1.02, "HSE06": -1.23, "methods_agree_on_the_sign": "yes"}, "the polar phase's last filled and first empty levels, in eV": {"HSE06": [0.01, -1.23]}}, "phases": {"polar orthorhombic (Pca2₁)": {"search": "PET-MAD relaxed 91 starts, of which 91 kept this phase, and r²SCAN+rVV10 refined 18.", "r²SCAN+rVV10": {"a_b_c_A": [5.248, 5.034, 5.073], "volume_per_cation_site_A3": 33.5, "by_element": {"Y": {"coordination": 6.7, "bond_A": 2.263, "bader_charge_e": 2.25}, "Hf": {"coordination": 6.7, "bond_A": 2.129, "bader_charge_e": 2.73}, "Gd": {"coordination": 6.1, "bond_A": 2.289, "bader_charge_e": 2.18}, "O": {"coordination": 3.4, "bond_A": 2.133, "bader_charge_e": -1.37}}, "mean_anion_shifts_from_fluorite_A": {"tetragonal_along_a": 0.344, "polar_along_c": 0.274, "antipolar_along_c": 0.275}, "rms_shift_from_the_pure_phase_A": 0.1}, "r²SCAN": {"a_b_c_A": [5.264, 5.047, 5.089]}, "PBEsol": {"a_b_c_A": [5.244, 5.034, 5.072]}, "LDA": {"a_b_c_A": [5.197, 4.993, 5.027]}, "gap_eV": {"r²SCAN+rVV10": 3.8, "r²SCAN": 3.88, "PBEsol": 3.39, "LDA": 3.35, "HSE06": 4.91}, "lowest_sites_found": [{"what": "anion vacancy", "bonded_sites": ["Gd", "Hf", "Hf"], "nearest_dopant_A": 2.0}]}, "monoclinic (P2₁/c)": {"search": "PET-MAD relaxed 91 starts, of which 91 kept this phase, and r²SCAN+rVV10 refined 18.", "r²SCAN+rVV10": {"a_b_c_A": [5.276, 5.112, 5.203], "angles_deg": [90.0, 90.0, 99.1], "volume_per_cation_site_A3": 34.64, "by_element": {"Y": {"coordination": 6.7, "bond_A": 2.249, "bader_charge_e": 2.24}, "Hf": {"coordination": 6.6, "bond_A": 2.125, "bader_charge_e": 2.72}, "Gd": {"coordination": 5.9, "bond_A": 2.254, "bader_charge_e": 2.17}, "O": {"coordination": 3.4, "bond_A": 2.131, "bader_charge_e": -1.36}}}, "r²SCAN": {"a_b_c_A": [5.31, 5.135, 5.203], "angles_deg": [90.0, 90.0, 99.3]}, "PBEsol": {"a_b_c_A": [5.287, 5.118, 5.196], "angles_deg": [90.0, 90.0, 99.5]}, "LDA": {"a_b_c_A": [5.235, 5.073, 5.157], "angles_deg": [90.0, 90.0, 99.5]}, "gap_eV": {"r²SCAN+rVV10": 3.95, "r²SCAN": 4.01, "PBEsol": 3.52, "LDA": 3.45, "HSE06": 5.05}, "last_filled_and_first_empty_levels'_shifts_from_the_polar_phase_eV": {"HSE06": [0.03, 0.17]}, "lowest_sites_found": [{"what": "anion vacancy", "bonded_sites": ["Gd", "Hf", "Hf"], "nearest_dopant_A": 2.1}]}, "antipolar orthorhombic (Pbca)": {"search": "PET-MAD relaxed 91 starts, of which 91 kept this phase, and r²SCAN+rVV10 refined 18.", "r²SCAN+rVV10": {"a_b_c_A": [5.236, 5.008, 5.077], "volume_per_cation_site_A3": 33.29, "by_element": {"Y": {"coordination": 6.8, "bond_A": 2.261, "bader_charge_e": 2.25}, "Hf": {"coordination": 6.7, "bond_A": 2.132, "bader_charge_e": 2.73}, "Gd": {"coordination": 6.0, "bond_A": 2.285, "bader_charge_e": 2.18}, "O": {"coordination": 3.4, "bond_A": 2.135, "bader_charge_e": -1.37}}}, "r²SCAN": {"a_b_c_A": [5.246, 5.024, 5.093]}, "PBEsol": {"a_b_c_A": [5.234, 5.008, 5.076]}, "LDA": {"a_b_c_A": [5.191, 4.966, 5.03]}, "gap_eV": {"r²SCAN+rVV10": 3.93, "r²SCAN": 4.02, "PBEsol": 3.52, "LDA": 3.47, "HSE06": 5.04}, "last_filled_and_first_empty_levels'_shifts_from_the_polar_phase_eV": {"HSE06": [-0.09, 0.04]}, "lowest_sites_found": [{"what": "anion vacancy", "bonded_sites": ["Gd", "Hf", "Hf"], "nearest_dopant_A": 2.0}]}, "tetragonal (P4₂/nmc)": {"search": "PET-MAD relaxed 107 starts, of which 106 kept this phase, and r²SCAN+rVV10 refined 18.", "r²SCAN+rVV10": {"a_b_c_A": [5.156, 5.068, 5.076], "volume_per_cation_site_A3": 33.16, "by_element": {"Y": {"coordination": 7.6, "bond_A": 2.307, "bader_charge_e": 2.26}, "Hf": {"coordination": 6.7, "bond_A": 2.141, "bader_charge_e": 2.74}, "Gd": {"coordination": 7.8, "bond_A": 2.346, "bader_charge_e": 2.22}, "O": {"coordination": 3.4, "bond_A": 2.15, "bader_charge_e": -1.37}}, "rms_shift_from_the_pure_phase_A": 0.14, "share_of_Hf_and_Zr_with_eight_bonds_of_those_that_vacancies_allow": 0.99}, "r²SCAN": {"a_b_c_A": [5.191, 5.105, 5.082]}, "PBEsol": {"a_b_c_A": [5.146, 5.065, 5.074]}, "LDA": {"a_b_c_A": [5.084, 5.022, 5.033]}, "gap_eV": {"r²SCAN+rVV10": 4.97, "r²SCAN": 5.0, "PBEsol": 4.38, "LDA": 4.3, "HSE06": 6.11}, "last_filled_and_first_empty_levels'_shifts_from_the_polar_phase_eV": {"HSE06": [-0.1, 1.1]}, "lowest_sites_found": [{"what": "anion vacancy", "bonded_sites": ["Hf", "Hf", "Hf", "Hf"], "nearest_dopant_A": 4.0}]}, "non-polar orthorhombic (Pbcn)": {"search": "PET-MAD relaxed 91 starts, of which 91 kept this phase, and r²SCAN+rVV10 refined 18.", "r²SCAN+rVV10": {"a_b_c_A": [5.643, 4.962, 5.2], "volume_per_cation_site_A3": 36.39, "by_element": {"Y": {"coordination": 5.9, "bond_A": 2.236, "bader_charge_e": 2.27}, "Hf": {"coordination": 5.7, "bond_A": 2.078, "bader_charge_e": 2.73}, "Gd": {"coordination": 5.2, "bond_A": 2.269, "bader_charge_e": 2.2}, "O": {"coordination": 2.9, "bond_A": 2.084, "bader_charge_e": -1.37}}}, "r²SCAN": {"a_b_c_A": [5.71, 4.947, 5.232]}, "PBEsol": {"a_b_c_A": [5.663, 4.955, 5.202]}, "gap_eV": {"r²SCAN+rVV10": 3.86, "r²SCAN": 3.87, "PBEsol": 3.51, "HSE06": 4.96}, "last_filled_and_first_empty_levels'_shifts_from_the_polar_phase_eV": {"HSE06": [-0.28, -0.23]}, "lowest_sites_found": [{"what": "anion vacancy", "bonded_sites": ["Gd", "Hf", "Hf"], "nearest_dopant_A": 2.0}]}}, "r²SCAN+rVV10_structure_of_the_polar_phase": {"cell_A": [[10.496, 0.0, 0.0], [0.0, 10.067, 0.0], [0.0, 0.0, 10.147]], "fractional_positions": {"Y": "0.0121 0.0049 0.0030", "Hf": "0.0156 0.0092 0.4986; 0.9808 0.2441 0.2510; 0.9807 0.2420 0.7507; 0.0152 0.5099 0.0003; 0.0154 0.5096 0.5031; 0.9849 0.7412 0.2499; 0.9824 0.7394 0.7494; 0.2338 0.0133 0.2537; 0.2316 0.0050 0.7459; 0.2601 0.2315 0.9815; 0.2645 0.2395 0.5036; 0.2331 0.5092 0.7502; 0.2661 0.7427 0.9985; 0.2659 0.7444 0.5018; 0.5164 0.0086 0.0022; 0.5176 0.0064 0.5032; 0.5017 0.2360 0.2587; 0.4852 0.2415 0.7515; 0.5144 0.5106 0.9959; 0.5136 0.5127 0.4964; 0.4845 0.7456 0.2490; 0.4835 0.7414 0.7499; 0.7394 0.0074 0.2498; 0.7336 0.0083 0.7516; 0.7654 0.2436 0.0004; 0.7676 0.2423 0.5023; 0.7319 0.5123 0.2494; 0.7315 0.5089 0.7476; 0.7671 0.7386 0.9962; 0.7666 0.7425 0.5000", "Gd": "0.2377 0.5073 0.2546", "O": "0.1428 0.1553 0.1280; 0.1167 0.1494 0.3753; 0.1309 0.1440 0.6229; 0.1216 0.1494 0.8665; 0.0612 0.4074 0.1773; 0.1766 0.4072 0.4484; 0.0629 0.4132 0.6892; 0.1885 0.4131 0.9420; 0.1268 0.6565 0.1211; 0.1155 0.6479 0.3787; 0.1338 0.6446 0.6254; 0.1166 0.6411 0.8727; 0.0696 0.9146 0.2006; 0.1881 0.9172 0.4369; 0.0650 0.9086 0.6786; 0.1890 0.9062 0.9212; 0.3847 0.1397 0.1256; 0.3720 0.1092 0.3750; 0.3849 0.1073 0.6245; 0.3682 0.0986 0.8726; 0.4162 0.3540 0.4054; 0.3149 0.3370 0.6834; 0.4282 0.3414 0.9297; 0.3879 0.6135 0.1210; 0.3733 0.6192 0.3805; 0.3815 0.6034 0.6262; 0.3664 0.6066 0.8734; 0.3214 0.8524 0.1733; 0.4333 0.8463 0.4282; 0.3191 0.8397 0.6784; 0.4379 0.8395 0.9296; 0.6373 0.1437 0.1279; 0.6215 0.1424 0.3804; 0.6346 0.1453 0.6284; 0.6128 0.1446 0.8788; 0.5505 0.4100 0.1754; 0.6735 0.4046 0.4236; 0.5637 0.4081 0.6738; 0.6792 0.4090 0.9262; 0.6332 0.6445 0.1241; 0.6171 0.6463 0.3737; 0.6308 0.6441 0.6222; 0.6175 0.6453 0.8723; 0.5669 0.9160 0.1829; 0.6845 0.9095 0.4296; 0.5663 0.9098 0.6804; 0.6827 0.9121 0.9329; 0.8791 0.1142 0.1313; 0.8671 0.1054 0.3782; 0.8832 0.1052 0.6251; 0.8595 0.1124 0.8717; 0.8095 0.3443 0.1809; 0.9288 0.3428 0.4304; 0.8154 0.3418 0.6782; 0.9340 0.3388 0.9324; 0.8808 0.6053 0.1239; 0.8647 0.6051 0.3735; 0.8806 0.6055 0.6243; 0.8648 0.5974 0.8730; 0.8205 0.8430 0.1743; 0.9332 0.8390 0.4320; 0.8142 0.8396 0.6797; 0.9287 0.8278 0.9230"}}, "notes_on_the_results": {"doubts": ["Of the Hf and Zr that could have eight bonds in the tetragonal cell, fewer keep them in r²SCAN (57%) than in r²SCAN+rVV10 (99%). So that cell has distorted there, and part of the difference between the functionals is one of structure.", "In LDA, the Pbcn phase relaxed to a structure nearer to the polar phase. It ended 0.10 Å rms from the pure polar phase, with 0 atoms over 0.7 Å from its sites, and 6% of the way to another variant of it."]}, "run_times": ["one phase's search with PET-MAD, and its r²SCAN+rVV10 relaxations in our DFT code, 20 runs (95 atoms): 295 to 4,942 s each on 8 vCPUs (AMD EPYC, Intel Xeon).", "tighter r²SCAN+rVV10 relaxations of the phases in our DFT code, 15 runs (95 atoms): 62 to 399 s each on 8 vCPUs (AMD EPYC, Intel Xeon).", "r²SCAN+rVV10 single points in our DFT code, with a search for lower electronic states and Bader charges (95 atoms): 1,701 s on 8 vCPUs (Intel Xeon).", "the phases, bands and saddle relaxed again in r²SCAN, in our DFT code, with steps from PET-MAD (95 atoms): 1,786 s on 8 vCPUs (Intel Xeon).", "tighter r²SCAN relaxations of the phases in our DFT code (95 atoms): 224 s on 8 vCPUs (AMD EPYC).", "r²SCAN single points in our DFT code, with a search for lower electronic states (95 atoms): 926 s on 8 vCPUs (Intel Xeon).", "the phases, bands and saddle relaxed again in PBEsol, in our DFT code, with steps from PET-MAD (95 atoms): 3,000 s on 8 vCPUs (Intel Xeon).", "tighter PBEsol relaxations of the phases in our DFT code (95 atoms): 250 s on 8 vCPUs (Intel Xeon).", "PBEsol single points in our DFT code, with a search for lower electronic states (95 atoms): 945 s on 8 vCPUs (Intel Xeon).", "the phases, bands and saddle relaxed again in LDA, in our DFT code, with steps from PET-MAD (95 atoms): 3,039 s on 8 vCPUs (Intel Xeon).", "tighter LDA relaxations of the phases in our DFT code (95 atoms): 166 s on 8 vCPUs (Intel Xeon).", "LDA single points in our DFT code, with a search for lower electronic states (95 atoms): 470 s on 8 vCPUs (Intel Xeon).", "HSE06 single points in our DFT code, with a search for lower electronic states (95 atoms): 2,718 s on 16 vCPUs (AMD EPYC).", "r²SCAN+rVV10 single points in our DFT code, with a search for lower electronic states, 3 runs (95 atoms): 208 to 529 s each on 8 vCPUs (AMD EPYC 9755, Intel Xeon).", "HSE06 single points in our DFT code, with a search for lower electronic states (95 atoms): 91 s on one H100."]}